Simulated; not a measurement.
{"formula": "EuZn5", "space_group": "P6/mmm", "property": "magnetic ordering temperature, exchange couplings and magnons", "method": {"name": "r²SCAN+U (U = 5.4 eV on Eu) linear response, with a classical Monte Carlo", "program": "The DFT code and UppASD 6.0.2"}, "notes": ["These values belong to the calculated collinear order, which may well not be the real one, and another order would have others.", "The spins are turned slightly, with all the electrons free to relax, and the energy is mapped on E = −Σ J e·e over pairs of unit vectors, so a positive J favours parallel spins.", "The Curie–Weiss temperature is much rougher than an ordering temperature, and can have the wrong sign where couplings compete.", "A coupling's neighbours are the number of such pairs that an atom of its first site has, on average.", "The remaining notes are on the crystal's structure and ground state.", "r²SCAN puts Eu's filled 4f levels too high, which narrows the gap of a compound of divalent Eu or closes it, and its volume can be 5% too small.", "r²SCAN can choose the wrong magnetic order in a metal."], "caution": "Some of these results are doubtful; see the notes after them.", "structure": {"cell": {"a": 5.373, "c": 4.198}, "sites": [["Eu", "1a", 0, 0, 0], ["Zn", "2c", "1/3", "2/3", 0], ["Zn", "3g", 0.5, 0, 0.5]], "relaxed_in": "r²SCAN", "starting_structure": "a measured one from the Crystallography Open Database"}, "values": {"neel_temperature_K": 12, "mean_field_temperature_K": 20, "curie_weiss_temperature_K": -34, "model_keeps_the_order": true, "magnon_bandwidth_meV": 3.1, "fastest_magnon_speed_km_per_s": 2.1, "mean_spins_with_what_they_induce_μB": {"Eu": 7.25}, "chief_couplings": [{"pair": "Eu–Eu", "distance_Å": 4.2, "neighbours": 2, "spins": "opposed", "J_meV": -0.89}, {"pair": "Eu–Eu", "distance_Å": 5.37, "neighbours": 6, "spins": "67% opposed", "J_meV": -0.74}, {"pair": "Eu–Eu", "distance_Å": 6.82, "neighbours": 12, "spins": "33% opposed", "J_meV": -0.57}, {"pair": "Eu–Eu", "distance_Å": 9.31, "neighbours": 6, "spins": "67% opposed", "J_meV": -0.17}, {"pair": "Eu–Eu", "distance_Å": 10.21, "neighbours": 12, "spins": "33% opposed", "J_meV": 0.35}, {"pair": "Eu–Eu", "distance_Å": 10.75, "neighbours": 2, "spins": "parallel", "J_meV": 0.29}, {"pair": "Eu–Eu", "distance_Å": 10.75, "neighbours": 4, "spins": "parallel", "J_meV": 0.1}]}, "measured": ["Measured: Curie-Weiss temperature -18 K (CaCu5 type).", "Measured on EuZn5 (phase not stated): Néel temperature 10.6 K (Mossbauer spectroscopy)."], "ground_state": {"method": "r²SCAN", "program": "dft", "energy_above_hull_meV_per_atom": 0, "magnetic_order": "antiferromagnetic"}, "notes_on_the_results": {"notes": ["Europium's couplings are weak, so they can be sensitive to the PAW data, to the U, and to the orbitals on which that acts, which here are orthogonalised pseudo-atomic ones.", "In this calculation it is a metal.", "All of one atom's couplings add up to: Eu +5.24 meV. In such a sum each counts as positive where it favours this order. The model fades them out between 12 and 24 Å, and each sum is of the faded ones, though the chief couplings are given whole. Couplings that aren't listed change these sums markedly. Pairs that the crystal's symmetry relates have different couplings in this order, which no Heisenberg model on a rigid lattice would give. One cause may be that the order strains the cell, so that the pairs' lengths differ from those listed by up to 0.03 Å. The couplings are therefore averaged, and then add up to: Eu +5.09 meV. In the model, parallel spins lie 7.0 meV per spin above this order, with the structure held.", "In the model this order is stable against every small turn, so no spiral, canting or other order lies lower. That is for the averaged couplings. With those that were calculated, a small turn lowers this order's energy. But the DFT code, with all the couplings that its k-mesh gives and none faded out, warned that the order is unstable. So it is doubtful that the order holds, though the model keeps it.", "Couplings that oppose this order cancel 67% of those that favour it. The Monte Carlo's figure is sensitive to errors in that share.", "The magnons are from linear spin-wave theory without anisotropy. The long waves' speed in the slowest direction couldn't be settled. The higher magnons would be broadened by the electrons' spin flips.", "The response is on a k-mesh of 540 points, with a smearing of 0.1 eV.", "A metal's distant couplings converge slowly. In our test on 142 metals of up to 16 atoms, by the force theorem, a k-mesh 1.5 times as fine, with the couplings faded out by 36 Å, changed the mean-field temperature by a median 1%. It changed those stiffnesses and magnon speeds that we would give as values by a median 3%, and one in ten by over 14%, and it reversed the order's stability against small turns in 9 of the metals.", "The remaining notes are on the crystal's structure and ground state.", "Its volume ends 5% smaller than in the measured structure from which it began, which is beyond the usual error.", "A non-collinear magnetic order, of which none was calculated, is likely to be lower.", "In its magnetic order, a distortion strains the crystal by up to 0.3%, which is averaged out in the structure that is given."]}, "run_times": {"this_property": ["r²SCAN+U single point (12 atoms, 75 k-points, spin-polarised, light settings): 8 s on 4 vCPUs (AMD EPYC).", "r²SCAN+U single point with exchange couplings (12 atoms, 540 k-points, spin-polarised): 7.0 min on 16 vCPUs (Intel Xeon).", "UppASD, classical Heisenberg Monte Carlo temperature scan with the model's ground state and spin waves (2 spins and 562 couplings per cell, supercells of some thousands of spins): 4.0 min on 2 vCPUs (Intel Xeon).", "Together these used 2.0 vCPU-hours."]}}